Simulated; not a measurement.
{"formula": "CsAcSnS3", "space_group": "P2_1/m", "property": "spin–orbit splittings at the band edges", "method": {"name": "r²SCAN with spin–orbit coupling", "program": "dft", "known_error": "In our tests on 11 semiconductors with no atom heavier than tellurium, r²SCAN's split-off energies were typically 5% under the measured ones (in Carrier and Wei, arXiv:cond-mat/0403409), while its gaps are usually too narrow, and its spin splittings have had only one test against measurement (Sakano et al., arXiv:1205.3005)."}, "notes": ["The bands, and so the gap, were made self-consistent with spin–orbit coupling, with no atom moved.", "The crystal has an inversion, which with time reversal keeps every level twofold, so no band's spins are split.", "Coordinates of k are in the reciprocal axes of the conventional cell.", "The remaining notes are on the crystal's structure and ground state.", "The gap in r²SCAN+rVV10 is typically 20 to 30% too narrow, by our tests."], "values": {"r²SCAN_gap_without_the_coupling_eV": 1.36, "r²SCAN_gap_with_the_coupling_eV": 1.34, "valence_top_at": "near k = (0, 0.13, 0)", "conduction_bottom_at": "Γ", "valence_spin_splitting_meV": 0, "valence_spin_splitting_coefficient_α_eV_Å": 0, "conduction_spin_splitting_meV": 0, "conduction_spin_splitting_coefficient_α_eV_Å": 0}, "structure": {"cell": {"a": 8.878, "b": 4.257, "c": 11.741, "beta": 106.16}, "sites": [["Cs", "2e", 0.2435, 0.25, 0.2142], ["Ac", "2e", 0.8397, 0.25, 0.352], ["Sn", "2e", 0.3635, 0.25, 0.9349], ["S", "2e", 0.4077, 0.25, 0.7331], ["S", "2e", 0.8264, 0.25, 0.0923], ["S", "2e", 0.9215, 0.25, 0.6127]], "relaxed_in": "r²SCAN+rVV10", "starting_structure": "a calculated one from the Alexandria database"}, "ground_state": {"method": "r²SCAN+rVV10", "program": "dft", "energy_above_hull_meV_per_atom": 60, "magnetic_order": "none"}, "notes_on_the_results": {"notes": ["Without the coupling, neither edge is a threefold level that lies clear of the other bands, so no split-off energy is given."]}, "run_times": {"this_property": ["r²SCAN single point, 2 runs (12 atoms): 23 s (24 k-points) and 78 s (100 k-points) on 4 vCPUs (Intel Xeon).", "r²SCAN single point with band energies (12 atoms, 24 k-points, bands at 73 k-points): 10 s on 16 vCPUs (AMD EPYC).", "r²SCAN single point with band energies, 2 runs (12 atoms, 24 k-points): 42 s (bands at 20 k-points) and 43 s (bands at 15 k-points) on 4 vCPUs (Intel Xeon).", "r²SCAN+SOC single point with band energies (12 atoms, 24 k-points, with a search for the band edges over many further k-points): 5.5 min on 16 vCPUs (AMD EPYC).", "Together these used 1.7 vCPU-hours."]}}